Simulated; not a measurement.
{"formula": "Mo2GeB", "space_group": "P6_3/mmc", "property": "plasma frequency and Fermi velocity", "method": {"name": "r²SCAN", "program": "The DFT code and BoltzTraP2 26.3.1", "known_error": "In our tests on 28 metals, its plasma frequencies missed the measured ones by 13% in the median and were mostly too high, most of all in the magnets Fe and FeSn, at 1.7 and 2.6 times the measured."}, "notes": ["BoltzTraP2 interpolated the bands from 400 irreducible k-points. The sums over the Fermi surface are at 300 K, without spin–orbit coupling. The plasma frequency is Drude's, unscreened. All electrons are taken to have one mean free path λ, which isn't calculated. Correlations that make electrons heavier are left out."], "structure": {"cell": {"a": 3.223, "c": 12.037}, "sites": [["Mo", "4f", "1/3", "2/3", 0.5966], ["Ge", "2c", "1/3", "2/3", 0.25], ["B", "2a", 0, 0, 0]], "relaxed_in": "r²SCAN", "starting_structure": "a calculated one from the Open Quantum Materials Database"}, "values": {"plasma_frequency_eV": 4.72, "rms_fermi_velocity_1e5_m_per_s": 5.2, "resistivity_times_mean_free_path_1e-16_ohm_m2": 12.1, "lowest_plasma_frequency_eV": 4.47, "highest_plasma_frequency_eV": 5.19, "resistivity_times_mean_free_path_along_best_axis_1e-16_ohm_m2": 11.5, "resistivity_times_mean_free_path_along_worst_axis_1e-16_ohm_m2": 12.4}, "ground_state": {"method": "r²SCAN", "program": "dft", "energy_above_hull_meV_per_atom": 98, "magnetic_order": "none"}, "notes_on_the_results": {"notes": ["The plasma frequency is 4.47 eV in the ab plane and 5.19 along c, with a root mean square of 4.72. On their own k-mesh, these sums have 0.43 states per eV and atom at the Fermi level.", "The resistivity times λ is 12.4 × 10⁻¹⁶ Ω m² in the ab plane and 11.5 along c, with a harmonic mean of 12.1."]}, "run_times": {"this_property": ["r²SCAN single point with band energies, 2 runs (8 atoms, 576 k-points): 10 s (bands at 72 k-points) and 11 s (bands at 176 k-points) on 4 vCPUs (AMD EPYC).", "r²SCAN single point with band energies, 3 runs (8 atoms, 576 k-points): from 7 s (bands at 400 k-points) to 12 s (bands at 320 k-points) on 16 vCPUs (AMD EPYC), summing to 28 s.", "BoltzTraP2, band interpolation and Boltzmann transport, 3 runs (8 atoms): from 6 s (5 bands, 72 irreducible k-points) to 6 s (6 bands, 400 irreducible k-points) on 4 vCPUs (Intel Xeon), summing to 18 s.", "Together these used 10 vCPU-minutes."]}}